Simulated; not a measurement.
{"formula": "V4GaC3", "space_group": "P6_3/mmc", "property": "core-level shift in X-ray photoemission", "of": {"line": "V 2p", "reference": "vanadium, in space group 229"}, "method": {"name": "r²SCAN without spin–orbit coupling, with a core electron lifted to the Fermi level on one atom in a supercell of 144 atoms, and the valence electrons relaxed (ΔSCF). Our own script subtracts the reference crystal's result", "program": "VASP 6.6.1", "known_error": "In our tests on 43 lines of metals it missed the measured shifts by 0.3 eV on average, and Pd's and Pt's in intermetallics were about 0.6 too high."}, "notes": ["The sites of V are numbered as the structure lists them, and a value without a site is the mean over its atoms.", "A positive shift is a higher binding energy than the reference's. The initial-state part is from the level's depth in the ground state, and the screening part is positive where the hole is screened less well than in the reference. Satellites, vibrations and surfaces are left out.", "The level's depth is from the crystal's own cell, and the screening part from two runs of the supercell with the same settings, with the hole and without. There the hole's atom is a species of its own, and the others may have softer PAW files.", "The reference was calculated at its measured structure."], "values": {"binding_energy_from_the_fermi_level_eV": 513.29, "binding_energy_shift_eV": 1.19, "initial_state_part_eV": 1.18, "screening_part_eV": 0.01, "binding_energy_from_the_fermi_level_by_site_eV": {"V1": 512.99, "V2": 513.59}, "binding_energy_shift_by_site_eV": {"V1": 0.89, "V2": 1.49}, "initial_state_part_by_site_eV": {"V1": 0.87, "V2": 1.48}, "screening_part_by_site_eV": {"V1": 0.02, "V2": 0.01}, "counted_from": "the Fermi level", "reference_counted_from": "the Fermi level"}, "structure": {"cell": {"a": 2.916, "c": 22.451}, "sites": [["V", "4e", 0, 0, 0.1557], ["V", "4f", "1/3", "2/3", 0.0549], ["Ga", "2c", "1/3", "2/3", 0.25], ["C", "2a", 0, 0, 0], ["C", "4f", "1/3", "2/3", 0.6088]], "relaxed_in": "r²SCAN", "starting_structure": "a calculated one, made by putting other elements into a structure from the Materials Project or the Crystallography Open Database and relaxing it with the learned potential PET-OMat"}, "ground_state": {"method": "r²SCAN", "program": "our DFT code", "energy_above_hull_meV_per_atom": 0, "magnetic_order": "none"}, "run_times": {"this_property": ["VASP, r²SCAN ground state with its core levels, 2 runs: 14 s (1 atom, 25×25×25 k-mesh) and 4.9 min (16 atoms, 867 k-points) on 16 vCPUs (AMD EPYC).", "VASP, r²SCAN ΔSCF core-level binding energy from a ground state and a core-hole run, 3 runs: from 2.9 min (27 atoms, 4×4×4 k-mesh) to 2.6 h (144 atoms, 32 k-points) on 16 vCPUs (AMD EPYC), summing to 5.1 h.", "Together these used 82 vCPU-hours.", "Its runs, timed or not, include those on its reference."]}}